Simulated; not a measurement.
{"material": "amorphous ZrO₂ on GaSb", "family": "amorphous insulators on silicon, germanium and other cubic channels", "design": {"channel": "GaSb", "host": "Zr", "guest": null, "share": 0.3, "nitrogen": 0}, "what": "one periodic stack of amorphous ZrO₂ and GaSb(001), with two interfaces", "formula": "Ga48Zr50O112Sb40", "method": "A stack is periodic, with two abrupt interfaces on GaSb(001), and has no native oxide, interlayer, hydrogen or fixed charge. Both of the channel's faces end in Ga. The insulator has just enough extra anions to take the electrons of the faces' cut bonds. The insulator was melted and quenched between the faces by the learned potential PET-MAD, with every mass set to 25 u, under restraints that keep the channel whole, its back bonds free of anions, the anions apart and the film unpolarised. Then r²SCAN relaxed it for up to about eight steps at one k-point, with the channel's inner planes held, and lined up the two sides by the potentials at their atoms. The insulator's edges are medians over 6 cells of the glass alone, which PET-MAD quenched and r²SCAN relaxed. They are from PBE0 with 1/ε∞ of exact exchange, in one snapshot of PET-MAD's zero-point and 300 K vibrations. The channel's edges are HSE06's at r²SCAN's lattice, with the valence edge raised as spin–orbit coupling raises r²SCAN's. The code is our DFT code, but for the channel's lattice and spin–orbit shift and the glass's ε∞, which are VASP's.", "check_against_measurements": {"summary": "This method failed its check, against internal photoemission from one group on 12 channels and photoemission from seven groups on silicon. Between channels, a change in the insulator's conduction edge over the channel's valence edge was 0.68 eV off (root mean square), where 0.5 was allowed and predicting no change gives 0.70. A change of insulator was 0.69 eV off for electrons, against 0.64, and 0.87 for holes, against 0.92. Without silica, both were about twice as far off as predicting no change. Against internal photoemission, the conduction edges of insulators other than silica lay 0.5 eV too low on silicon, on average, and 0.5 eV too high on germanium. Barriers for holes were 0.7 eV too high on average, and Al₂O₃'s and HfO₂'s on silicon 0.9 to 2.3 eV too high. Nine of the alloy channels weren't compared, SiGe among them. The channel's gap, which the barrier for electrons subtracts, is unchecked, as are the density, the permittivity and the bonds.", "properties": {}}, "caveats": ["The potential feels no long-range field, and it sets where the ions near the interface end up, and so the interface's dipole. Melting eight pairs again in r²SCAN moved their mean barriers by up to 0.7 eV, and the standard errors leave that out.", "A stack has a gap if r²SCAN gives it over 0.3 eV at its one k-point. The others are averaged in, and the mean is unsound if they are the majority.", "By our own rule, a cell is partly crystallised if its cations' strongest Bragg peak is over half a perfect crystal's. Glassy ones have 0.15 to 0.4 of it, and some lie between.", "The hybrid's gaps of these glasses can miss those of real films by about 2 eV either way. Silica's is 9.9 eV against a measured 8.9 (Afanas'ev and Stesmans, 2000)."], "this_stack": {"electron_barrier_ev": 1.75, "hole_barrier_ev": 3.181, "r2scan_gap_at_one_k_point_ev": 1.101}, "mean_of_all_stacks": {"electron_barrier_ev": 1.634, "hole_barrier_ev": 3.298, "percent_with_a_gap": 100.0}, "partly_crystallised": false, "strongest_bragg_peak_of_the_cations": 0.191, "mean_atom_of_the_channel_faces": {"bonds_to_insulator_anions": 2.0, "bonds_to_insulator_cations": 0.0, "bonds_along_the_face": 0.0, "share_with_under_four_bonds": 0.125}, "largest_force_left_ev_angstrom": 0.814, "quench_ps": 13.8, "structure_from_learned_potential": {"lattice_angstrom": [[12.272, 0.0, 0.0], [0.0, 12.272, 0.0], [0.0, 0.0, 32.346]], "sites_fractional": [["Ga", 0.0362, 0.036, 0.4779], ["Ga", 0.2416, 0.2399, 0.4737], ["Ga", 0.0226, 0.5061, 0.4738], ["Ga", 0.2023, 0.7387, 0.4658], ["Ga", 0.5184, 0.0147, 0.477], ["Ga", 0.6641, 0.2499, 0.4908], ["Ga", 0.4935, 0.532, 0.4766], ["Ga", 0.7566, 0.7561, 0.4639], ["Sb", 0.1287, 0.3721, 0.4258], ["Sb", 0.3793, 0.1235, 0.4279], ["Sb", 0.115, 0.8911, 0.4227], ["Sb", 0.3665, 0.6384, 0.4259], ["Sb", 0.6195, 0.3917, 0.4307], ["Sb", 0.8671, 0.1387, 0.439], ["Sb", 0.6283, 0.8872, 0.4245], ["Sb", 0.88, 0.6169, 0.4261], ["Ga", 0.9917, 0.244, 0.3829], ["Ga", 0.2547, 0.0046, 0.3787], ["Ga", 0.9986, 0.7508, 0.3786], ["Ga", 0.2524, 0.5013, 0.3792], ["Ga", 0.5015, 0.2548, 0.3817], ["Ga", 0.7641, 0.0122, 0.3817], ["Ga", 0.5015, 0.7545, 0.3794], ["Ga", 0.7506, 0.4976, 0.3794], ["Sb", 0.125, 0.125, 0.332], ["Sb", 0.375, 0.375, 0.332], ["Sb", 0.125, 0.625, 0.332], ["Sb", 0.375, 0.875, 0.332], ["Sb", 0.625, 0.125, 0.332], ["Sb", 0.875, 0.375, 0.332], ["Sb", 0.625, 0.625, 0.332], ["Sb", 0.875, 0.875, 0.332], ["Ga", 0.0, 0.0, 0.2845], ["Ga", 0.25, 0.25, 0.2845], ["Ga", 0.0, 0.5, 0.2845], ["Ga", 0.25, 0.75, 0.2845], ["Ga", 0.5, 0.0, 0.2845], ["Ga", 0.75, 0.25, 0.2845], ["Ga", 0.5, 0.5, 0.2845], ["Ga", 0.75, 0.75, 0.2845], ["Sb", 0.125, 0.375, 0.2371], ["Sb", 0.375, 0.125, 0.2371], ["Sb", 0.125, 0.875, 0.2371], ["Sb", 0.375, 0.625, 0.2371], ["Sb", 0.625, 0.375, 0.2371], ["Sb", 0.875, 0.125, 0.2371], ["Sb", 0.625, 0.875, 0.2371], ["Sb", 0.875, 0.625, 0.2371], ["Ga", 0.0, 0.25, 0.1897], ["Ga", 0.25, 0.0, 0.1897], ["Ga", 0.0, 0.75, 0.1897], ["Ga", 0.25, 0.5, 0.1897], ["Ga", 0.5, 0.25, 0.1897], ["Ga", 0.75, 0.0, 0.1897], ["Ga", 0.5, 0.75, 0.1897], ["Ga", 0.75, 0.5, 0.1897], ["Sb", 0.125, 0.125, 0.1423], ["Sb", 0.375, 0.375, 0.1423], ["Sb", 0.125, 0.625, 0.1423], ["Sb", 0.375, 0.875, 0.1423], ["Sb", 0.625, 0.125, 0.1423], ["Sb", 0.875, 0.375, 0.1423], ["Sb", 0.625, 0.625, 0.1423], ["Sb", 0.875, 0.875, 0.1423], ["Ga", 0.9988, 0.0032, 0.0931], ["Ga", 0.2596, 0.2467, 0.0917], ["Ga", 0.0022, 0.4952, 0.094], ["Ga", 0.2607, 0.7434, 0.094], ["Ga", 0.5064, 0.9943, 0.0948], ["Ga", 0.759, 0.2448, 0.0931], ["Ga", 0.497, 0.5007, 0.0959], ["Ga", 0.7606, 0.7395, 0.0943], ["Sb", 0.1269, 0.3732, 0.0456], ["Sb", 0.4043, 0.1268, 0.0437], ["Sb", 0.137, 0.8755, 0.0508], ["Sb", 0.3833, 0.619, 0.043], ["Sb", 0.6279, 0.3779, 0.052], ["Sb", 0.8785, 0.1207, 0.0396], ["Sb", 0.6234, 0.8545, 0.0493], ["Sb", 0.887, 0.6192, 0.0436], ["Ga", 0.0457, 0.2183, 0.9954], ["Ga", 0.2546, 0.0096, 0.0065], ["Ga", 0.0184, 0.7563, 0.0015], ["Ga", 0.2259, 0.5224, 0.9991], ["Ga", 0.5598, 0.2363, 0.9967], ["Ga", 0.7709, 0.9493, 0.0049], ["Ga", 0.5401, 0.7081, 0.9947], ["Ga", 0.7331, 0.5082, 0.0022], ["Zr", 0.9622, 0.0099, 0.7788], ["Zr", 0.287, 0.9293, 0.7413], ["Zr", 0.3418, 0.1256, 0.6586], ["Zr", 0.1045, 0.3107, 0.7989], ["Zr", 0.412, 0.4011, 0.9179], ["O", 0.7191, 0.7376, 0.6003], ["O", 0.9609, 0.0065, 0.7094], ["O", 0.8338, 0.78, 0.8896], ["O", 0.3073, 0.5241, 0.8828], ["Zr", 0.4118, 0.7083, 0.768], ["O", 0.6376, 0.5267, 0.6037], ["O", 0.8306, 0.5559, 0.8817], ["O", 0.5384, 0.4108, 0.6836], ["O", 0.588, 0.8691, 0.6492], ["Zr", 0.8939, 0.8861, 0.9294], ["O", 0.2133, 0.1962, 0.7976], ["O", 0.2726, 0.2804, 0.5286], ["O", 0.77, 0.3142, 0.7053], ["Zr", 0.1395, 0.2914, 0.6973], ["Zr", 0.8905, 0.683, 0.8451], ["O", 0.2223, 0.8933, 0.8545], ["O", 0.3426, 0.4948, 0.669], ["Zr", 0.6937, 0.9742, 0.6202], ["O", 0.4163, 0.8327, 0.7221], ["O", 0.6656, 0.9344, 0.8583], ["Zr", 0.7386, 0.4085, 0.584], ["O", 0.6324, 0.1736, 0.8808], ["Zr", 0.6301, 0.2491, 0.6871], ["O", 0.5056, 0.5367, 0.9221], ["Zr", 0.3421, 0.4233, 0.552], ["O", 0.6159, 0.6883, 0.8853], ["O", 0.5015, 0.1894, 0.8151], ["Zr", 0.9788, 0.1705, 0.883], ["O", 0.2256, 0.7754, 0.5212], ["O", 0.0657, 0.2352, 0.9374], ["O", 0.7369, 0.4298, 0.9522], ["O", 0.5707, 0.0548, 0.5875], ["O", 0.1664, 0.1421, 0.6706], ["O", 0.8277, 0.5492, 0.804], ["O", 0.1873, 0.4439, 0.8264], ["Zr", 0.492, 0.1105, 0.7589], ["Zr", 0.071, 0.5491, 0.7436], ["Zr", 0.4188, 0.9746, 0.5735], ["Zr", 0.6767, 0.5512, 0.9118], ["O", 0.9453, 0.3713, 0.8009], ["O", 0.4916, 0.7701, 0.9459], ["Zr", 0.1272, 0.8844, 0.5666], ["O", 0.1028, 0.6004, 0.6868], ["Zr", 0.0526, 0.3913, 0.5888], ["O", 0.4944, 0.1894, 0.6518], ["O", 0.9684, 0.8726, 0.8125], ["Zr", 0.6655, 0.6435, 0.5523], ["O", 0.5765, 0.7469, 0.7763], ["O", 0.6296, 0.0945, 0.722], ["O", 0.4453, 0.4176, 0.5055], ["Zr", 0.5618, 0.3464, 0.8086], ["O", 0.5343, 0.6669, 0.6601], ["Zr", 0.1698, 0.4126, 0.8922], ["O", 0.898, 0.8696, 0.9933], ["Zr", 0.4923, 0.5134, 0.6373], ["O", 0.7305, 0.9151, 0.9487], ["O", 0.3614, 0.5605, 0.7534], ["Zr", 0.5404, 0.2249, 0.5911], ["O", 0.4088, 0.6426, 0.8271], ["O", 0.3572, 0.1447, 0.5899], ["O", 0.9374, 0.4924, 0.7189], ["O", 0.4606, 0.8225, 0.8676], ["Zr", 0.2207, 0.1455, 0.9276], ["O", 0.1364, 0.091, 0.8817], ["O", 0.0253, 0.8652, 0.6245], ["O", 0.2876, 0.2825, 0.9047], ["O", 0.3972, 0.3681, 0.782], ["O", 0.7687, 0.7412, 0.81], ["O", 0.5853, 0.4993, 0.7837], ["O", 0.7399, 0.0994, 0.6552], ["Zr", 0.695, 0.7342, 0.6642], ["Zr", 0.6972, 0.2759, 0.9212], ["O", 0.3748, 0.9689, 0.639], ["Zr", 0.823, 0.4127, 0.8429], ["O", 0.5642, 0.9978, 0.7956], ["O", 0.7518, 0.5155, 0.537], ["O", 0.0764, 0.5284, 0.9105], ["Zr", 0.1355, 0.6785, 0.9192], ["O", 0.2657, 0.979, 0.5493], ["Zr", 0.3635, 0.6964, 0.55], ["O", 0.2893, 0.7409, 0.9112], ["O", 0.2847, 0.9926, 0.9497], ["O", 0.2667, 0.7866, 0.7773], ["O", 0.4257, 0.8096, 0.5896], ["O", 0.6597, 0.6242, 0.9742], ["O", 0.0288, 0.4756, 0.5314], ["Zr", 0.1987, 0.1368, 0.5586], ["O", 0.987, 0.1258, 0.821], ["O", 0.356, 0.0643, 0.8718], ["O", 0.8871, 0.426, 0.6114], ["O", 0.6717, 0.2903, 0.5464], ["O", 0.6669, 0.412, 0.8724], ["O", 0.4557, 0.3993, 0.8548], ["O", 0.3552, 0.0162, 0.7887], ["O", 0.0973, 0.6367, 0.4822], ["Zr", 0.0766, 0.9927, 0.6627], ["O", 0.378, 0.0636, 0.7144], ["O", 0.137, 0.9671, 0.7797], ["O", 0.1887, 0.9201, 0.6926], ["O", 0.7787, 0.8834, 0.672], ["Zr", 0.4279, 0.8127, 0.657], ["O", 0.1712, 0.1308, 0.9901], ["O", 0.0401, 0.9622, 0.5272], ["O", 0.5103, 0.98, 0.9133], ["O", 0.522, 0.305, 0.9458], ["O", 0.517, 0.6394, 0.5213], ["Zr", 0.3487, 0.9069, 0.8996], ["O", 0.8208, 0.93, 0.5874], ["Zr", 0.8597, 0.2889, 0.754], ["O", 0.2772, 0.566, 0.5249], ["O", 0.0581, 0.669, 0.7839], ["O", 0.5774, 0.1354, 0.501], ["Zr", 0.5378, 0.0632, 0.8577], ["O", 0.1409, 0.6406, 0.9821], ["O", 0.3025, 0.7153, 0.6626], ["Zr", 0.894, 0.7904, 0.5992], ["Zr", 0.1199, 0.8072, 0.8141], ["Zr", 0.1183, 0.6214, 0.5473], ["Zr", 0.4334, 0.6664, 0.8902], ["O", 0.3096, 0.2822, 0.6957], ["Zr", 0.7842, 0.022, 0.7097], ["Zr", 0.6144, 0.8505, 0.9093], ["O", 0.7215, 0.6469, 0.7157], ["O", 0.8659, 0.6743, 0.6482], ["O", 0.3899, 0.5753, 0.5925], ["O", 0.1336, 0.0299, 0.6034], ["Zr", 0.3451, 0.4886, 0.8183], ["O", 0.532, 0.2724, 0.7403], ["O", 0.0699, 0.3835, 0.6548], ["O", 0.279, 0.4454, 0.9544], ["O", 0.0555, 0.7172, 0.8637], ["O", 0.0725, 0.3051, 0.8621], ["O", 0.0802, 0.2397, 0.5775], ["Zr", 0.4032, 0.4017, 0.7204], ["O", 0.0281, 0.2499, 0.7404], ["O", 0.6888, 0.1896, 0.9726], ["O", 0.4722, 0.9273, 0.5183], ["O", 0.7509, 0.7474, 0.5183], ["O", 0.659, 0.2984, 0.6244], ["O", 0.8436, 0.1304, 0.7558], ["O", 0.216, 0.7031, 0.5897], ["O", 0.0077, 0.7497, 0.5561], ["O", 0.0331, 0.7913, 0.9436], ["O", 0.8472, 0.28, 0.8871], ["Zr", 0.6727, 0.8741, 0.8], ["Zr", 0.9521, 0.5384, 0.6578], ["Zr", 0.2319, 0.0565, 0.8273], ["O", 0.7345, 0.3257, 0.799], ["O", 0.1641, 0.4112, 0.7458], ["Zr", 0.6957, 0.6154, 0.7738], ["O", 0.052, 0.5745, 0.6091], ["O", 0.1461, 0.1338, 0.4956], ["O", 0.9247, 0.0339, 0.9099], ["Zr", 0.2241, 0.5916, 0.6395], ["O", 0.2049, 0.4552, 0.5898], ["O", 0.7906, 0.9333, 0.7645], ["O", 0.4554, 0.3683, 0.5941]]}, "structure_after_r2scan": {"lattice_angstrom": [[12.272, 0.0, 0.0], [0.0, 12.272, 0.0], [0.0, 0.0, 32.346]], "sites_fractional": [["Ga", 0.0205, 0.0334, 0.4744], ["Ga", 0.2283, 0.2324, 0.4715], ["Ga", 0.0123, 0.5011, 0.4743], ["Ga", 0.1905, 0.7331, 0.4687], ["Ga", 0.4994, 0.0222, 0.4803], ["Ga", 0.5967, 0.2749, 0.4951], ["Ga", 0.4775, 0.5245, 0.4766], ["Ga", 0.7476, 0.7517, 0.4678], ["Sb", 0.1221, 0.3716, 0.4254], ["Sb", 0.3705, 0.1228, 0.4264], ["Sb", 0.1109, 0.8867, 0.4236], ["Sb", 0.3576, 0.6396, 0.4269], ["Sb", 0.6071, 0.3923, 0.4282], ["Sb", 0.8623, 0.1438, 0.4358], ["Sb", 0.6261, 0.8939, 0.4292], ["Sb", 0.8723, 0.6158, 0.4275], ["Ga", 0.9911, 0.2418, 0.3811], ["Ga", 0.2496, 0.9986, 0.3781], ["Ga", 0.9952, 0.7478, 0.3791], ["Ga", 0.2496, 0.4999, 0.3794], ["Ga", 0.4966, 0.2507, 0.3801], ["Ga", 0.7631, 0.0107, 0.3818], ["Ga", 0.5012, 0.7564, 0.3817], ["Ga", 0.7493, 0.4963, 0.3789], ["Sb", 0.125, 0.125, 0.332], ["Sb", 0.375, 0.375, 0.332], ["Sb", 0.125, 0.625, 0.332], ["Sb", 0.375, 0.875, 0.332], ["Sb", 0.625, 0.125, 0.332], ["Sb", 0.875, 0.375, 0.332], ["Sb", 0.625, 0.625, 0.332], ["Sb", 0.875, 0.875, 0.332], ["Ga", 0.0, 0.0, 0.2845], ["Ga", 0.25, 0.25, 0.2845], ["Ga", 0.0, 0.5, 0.2845], ["Ga", 0.25, 0.75, 0.2845], ["Ga", 0.5, 0.0, 0.2845], ["Ga", 0.75, 0.25, 0.2845], ["Ga", 0.5, 0.5, 0.2845], ["Ga", 0.75, 0.75, 0.2845], ["Sb", 0.125, 0.375, 0.2371], ["Sb", 0.375, 0.125, 0.2371], ["Sb", 0.125, 0.875, 0.2371], ["Sb", 0.375, 0.625, 0.2371], ["Sb", 0.625, 0.375, 0.2371], ["Sb", 0.875, 0.125, 0.2371], ["Sb", 0.625, 0.875, 0.2371], ["Sb", 0.875, 0.625, 0.2371], ["Ga", 0.0, 0.25, 0.1897], ["Ga", 0.25, 0.0, 0.1897], ["Ga", 0.0, 0.75, 0.1897], ["Ga", 0.25, 0.5, 0.1897], ["Ga", 0.5, 0.25, 0.1897], ["Ga", 0.75, 0.0, 0.1897], ["Ga", 0.5, 0.75, 0.1897], ["Ga", 0.75, 0.5, 0.1897], ["Sb", 0.125, 0.125, 0.1423], ["Sb", 0.375, 0.375, 0.1423], ["Sb", 0.125, 0.625, 0.1423], ["Sb", 0.375, 0.875, 0.1423], ["Sb", 0.625, 0.125, 0.1423], ["Sb", 0.875, 0.375, 0.1423], ["Sb", 0.625, 0.625, 0.1423], ["Sb", 0.875, 0.875, 0.1423], ["Ga", 0.9995, 0.0022, 0.0934], ["Ga", 0.2586, 0.2481, 0.0916], ["Ga", 0.0001, 0.4961, 0.0942], ["Ga", 0.2607, 0.7446, 0.0944], ["Ga", 0.5054, 0.9947, 0.0946], ["Ga", 0.7588, 0.2448, 0.0937], ["Ga", 0.4977, 0.4994, 0.0958], ["Ga", 0.7589, 0.74, 0.0941], ["Sb", 0.1241, 0.3736, 0.0458], ["Sb", 0.4039, 0.1279, 0.0429], ["Sb", 0.1365, 0.8751, 0.0505], ["Sb", 0.3835, 0.62, 0.0436], ["Sb", 0.6298, 0.3768, 0.0515], ["Sb", 0.875, 0.1178, 0.0402], ["Sb", 0.6218, 0.8548, 0.0486], ["Sb", 0.8852, 0.6201, 0.0431], ["Ga", 0.0379, 0.2175, 0.9975], ["Ga", 0.2528, 0.0111, 0.0065], ["Ga", 0.0173, 0.757, 0.0014], ["Ga", 0.2225, 0.5262, 0.0015], ["Ga", 0.5588, 0.2367, 0.9966], ["Ga", 0.7713, 0.9465, 0.0048], ["Ga", 0.5402, 0.7079, 0.9948], ["Ga", 0.7325, 0.5084, 0.0012], ["Zr", 0.9487, 0.0063, 0.7773], ["Zr", 0.2652, 0.9169, 0.7387], ["Zr", 0.322, 0.112, 0.6565], ["Zr", 0.0972, 0.3001, 0.7986], ["Zr", 0.4061, 0.4051, 0.9215], ["O", 0.693, 0.7345, 0.6014], ["O", 0.9443, 0.9954, 0.7094], ["O", 0.8405, 0.777, 0.8877], ["O", 0.3039, 0.524, 0.8827], ["Zr", 0.3991, 0.7008, 0.7671], ["O", 0.6299, 0.517, 0.6087], ["O", 0.8288, 0.5561, 0.8773], ["O", 0.5257, 0.3964, 0.6833], ["O", 0.5639, 0.8535, 0.6533], ["Zr", 0.8922, 0.8815, 0.9279], ["O", 0.2112, 0.191, 0.7944], ["O", 0.2616, 0.2708, 0.5263], ["O", 0.745, 0.287, 0.7055], ["Zr", 0.1223, 0.2798, 0.6971], ["Zr", 0.8914, 0.6852, 0.8386], ["O", 0.2107, 0.8937, 0.8541], ["O", 0.3265, 0.4797, 0.6684], ["Zr", 0.67, 0.9524, 0.6207], ["O", 0.3963, 0.8218, 0.7208], ["O", 0.6604, 0.9391, 0.8592], ["Zr", 0.7219, 0.3949, 0.5865], ["O", 0.612, 0.2011, 0.8739], ["Zr", 0.6078, 0.2239, 0.6832], ["O", 0.505, 0.5384, 0.9199], ["Zr", 0.331, 0.4101, 0.5512], ["O", 0.6128, 0.6949, 0.8858], ["O", 0.4991, 0.1807, 0.8091], ["Zr", 0.9723, 0.1677, 0.8823], ["O", 0.2078, 0.7614, 0.5258], ["O", 0.0528, 0.2274, 0.9385], ["O", 0.735, 0.4319, 0.9505], ["O", 0.55, 0.0323, 0.5875], ["O", 0.1452, 0.1323, 0.6684], ["O", 0.8306, 0.5488, 0.7986], ["O", 0.1964, 0.4268, 0.8255], ["Zr", 0.4724, 0.0907, 0.7562], ["Zr", 0.016, 0.5232, 0.7516], ["Zr", 0.3947, 0.9608, 0.5722], ["Zr", 0.6766, 0.5574, 0.9099], ["O", 0.9469, 0.3834, 0.795], ["O", 0.4894, 0.7712, 0.9469], ["Zr", 0.1003, 0.8803, 0.5633], ["O", 0.0654, 0.5787, 0.6939], ["Zr", 0.0403, 0.3806, 0.5887], ["O", 0.4739, 0.1688, 0.6473], ["O", 0.9559, 0.8634, 0.8111], ["Zr", 0.6468, 0.6304, 0.5543], ["O", 0.5634, 0.7393, 0.7759], ["O", 0.6129, 0.0726, 0.7229], ["O", 0.4543, 0.3997, 0.5065], ["Zr", 0.5668, 0.3327, 0.8203], ["O", 0.5103, 0.6519, 0.6603], ["Zr", 0.1677, 0.4137, 0.8898], ["O", 0.896, 0.8664, 0.9926], ["Zr", 0.4759, 0.4978, 0.6373], ["O", 0.7287, 0.9116, 0.9485], ["O", 0.3627, 0.5488, 0.7543], ["Zr", 0.5238, 0.205, 0.5855], ["O", 0.4019, 0.6405, 0.8274], ["O", 0.3371, 0.1289, 0.5872], ["O", 0.899, 0.4549, 0.7166], ["O", 0.4551, 0.825, 0.8683], ["Zr", 0.2074, 0.1499, 0.9299], ["O", 0.1344, 0.0988, 0.8803], ["O", 0.003, 0.8572, 0.6229], ["O", 0.2773, 0.2854, 0.9084], ["O", 0.417, 0.3632, 0.7829], ["O", 0.7518, 0.7329, 0.8118], ["O", 0.5896, 0.4886, 0.7946], ["O", 0.7153, 0.0802, 0.6549], ["Zr", 0.6727, 0.7176, 0.665], ["Zr", 0.694, 0.2817, 0.9199], ["O", 0.3504, 0.9533, 0.6374], ["Zr", 0.8273, 0.4135, 0.8414], ["O", 0.5427, 0.9829, 0.7981], ["O", 0.7263, 0.4994, 0.5384], ["O", 0.075, 0.5271, 0.9101], ["Zr", 0.1339, 0.6773, 0.9195], ["O", 0.2423, 0.9681, 0.5463], ["Zr", 0.3507, 0.679, 0.55], ["O", 0.2867, 0.7438, 0.9115], ["O", 0.2765, 0.9976, 0.9483], ["O", 0.2485, 0.7741, 0.7767], ["O", 0.4092, 0.7963, 0.5888], ["O", 0.6588, 0.6239, 0.9734], ["O", 0.0176, 0.4666, 0.5318], ["Zr", 0.1828, 0.1282, 0.5561], ["O", 0.9838, 0.1249, 0.8199], ["O", 0.3548, 0.0588, 0.8657], ["O", 0.8739, 0.4113, 0.6111], ["O", 0.6518, 0.2842, 0.547], ["O", 0.6683, 0.4154, 0.872], ["O", 0.4483, 0.3876, 0.8594], ["O", 0.3377, 0.0013, 0.7856], ["O", 0.0868, 0.6303, 0.4841], ["Zr", 0.0553, 0.984, 0.6605], ["O", 0.3544, 0.0476, 0.7117], ["O", 0.1229, 0.9616, 0.7788], ["O", 0.1651, 0.909, 0.6906], ["O", 0.7569, 0.8675, 0.6739], ["Zr", 0.4048, 0.7962, 0.6559], ["O", 0.1641, 0.1313, 0.9926], ["O", 0.0154, 0.9552, 0.5234], ["O", 0.5029, 0.9858, 0.9132], ["O", 0.5181, 0.3111, 0.9481], ["O", 0.5059, 0.6332, 0.5191], ["Zr", 0.3401, 0.9105, 0.898], ["O", 0.8019, 0.9174, 0.5883], ["Zr", 0.8471, 0.2844, 0.7509], ["O", 0.2686, 0.5496, 0.5226], ["O", 0.0251, 0.656, 0.7898], ["O", 0.5289, 0.1485, 0.512], ["Zr", 0.5315, 0.0648, 0.8558], ["O", 0.1376, 0.6424, 0.9828], ["O", 0.2774, 0.6982, 0.6666], ["Zr", 0.8732, 0.7769, 0.5987], ["Zr", 0.1109, 0.8025, 0.814], ["Zr", 0.1068, 0.6098, 0.5497], ["Zr", 0.4284, 0.6685, 0.8899], ["O", 0.2876, 0.2711, 0.6955], ["Zr", 0.7676, 0.0091, 0.7099], ["Zr", 0.6062, 0.8564, 0.9109], ["O", 0.7016, 0.6291, 0.7159], ["O", 0.843, 0.6572, 0.6463], ["O", 0.3972, 0.5552, 0.5867], ["O", 0.1123, 0.021, 0.6007], ["Zr", 0.3514, 0.48, 0.8179], ["O", 0.4898, 0.2389, 0.7284], ["O", 0.0582, 0.3746, 0.6544], ["O", 0.2772, 0.4526, 0.9565], ["O", 0.058, 0.7192, 0.8647], ["O", 0.0575, 0.3115, 0.8614], ["O", 0.0654, 0.2299, 0.5757], ["Zr", 0.394, 0.3809, 0.7203], ["O", 0.0155, 0.2335, 0.7414], ["O", 0.6834, 0.1886, 0.9692], ["O", 0.4522, 0.922, 0.5167], ["O", 0.743, 0.7297, 0.522], ["O", 0.6415, 0.2774, 0.6226], ["O", 0.831, 0.1222, 0.7557], ["O", 0.2132, 0.6679, 0.5923], ["O", 0.9938, 0.7364, 0.5573], ["O", 0.0324, 0.7908, 0.9438], ["O", 0.8403, 0.2776, 0.8858], ["Zr", 0.6583, 0.8675, 0.8018], ["Zr", 0.9298, 0.5219, 0.6585], ["Zr", 0.2217, 0.0521, 0.8251], ["O", 0.7389, 0.3196, 0.8006], ["O", 0.1351, 0.4061, 0.7472], ["Zr", 0.6833, 0.6077, 0.7753], ["O", 0.0371, 0.5619, 0.6117], ["O", 0.1326, 0.1264, 0.4934], ["O", 0.9198, 0.0312, 0.9079], ["Zr", 0.1969, 0.5733, 0.6465], ["O", 0.1943, 0.4417, 0.5895], ["O", 0.7749, 0.9259, 0.766], ["O", 0.439, 0.3477, 0.5932]]}, "definitions": "The barrier for holes is the channel's valence edge less the insulator's, and that for electrons is the insulator's conduction edge less the channel's. By our own rule, the glass's valence edge passes over one filled level for every 20 anions, which in oxides usually puts it 0.2 to 0.7 eV under the highest, and with nitrogen can put it further. Its conduction edge passes over up to as many empty levels that are spread over fewer than ten atoms.", "run_times": ["r²SCAN and HSE06 on the channel's crystal in our DFT code (8 atoms): 64 s on 16 vCPUs (AMD EPYC).", "melt, quench and vibrations of the glass with PET-MAD, 6 runs (99 atoms): 888 to 1,535 s each on 4 vCPUs (AMD EPYC, Intel Xeon).", "r²SCAN relaxation of the glass in our DFT code, 6 runs (99 atoms): 70 to 394 s each on 16 vCPUs (AMD EPYC, Intel Xeon).", "levels of the glass in our DFT code, once with HSE06 and twice with dielectric-dependent PBE0, 6 runs (99 atoms): 195 to 486 s each on 16 vCPUs (AMD EPYC, Intel Xeon).", "melt and quench of the insulator on the channel with PET-MAD, 10 runs (250 atoms): 532 to 1,293 s each on 16 vCPUs (AMD EPYC, Intel Xeon).", "r²SCAN relaxation of the stack in our DFT code, 10 runs (250 atoms): 265 to 673 s each on 16 vCPUs (AMD EPYC, Intel Xeon)."]}